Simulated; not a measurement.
{"formula": "YAuBi2", "space_group": "I4/mmm", "property": "Mössbauer parameters", "of": {"nucleus": "197Au"}, "method": {"name": "r²SCAN+rVV10", "program": "dft", "known_error": "Those of linear gold(I) were 11 to 38% too small, and those of square-planar gold(III) up to 1.9 mm/s off, most of all where the measured one is near zero."}, "notes": ["Spin–orbit coupling is left out, which can move the gradients at and beside Au and Bi. In our tests it moved some heavy elements' by next to nothing, and Bi's in Bi₂Se₃ by over half."], "values": {"sites": {"Au": {"isomer_shift_mm_per_s": null, "quadrupole_splitting_mm_per_s": -0.45, "Vzz_1e21_V_per_m2": -4.25, "asymmetry": 0, "Vzz_axis": "along c"}}}, "structure": {"cell": {"a": 4.577, "c": 19.734}, "sites": [["Y", "4e", 0, 0, 0.1369], ["Au", "4d", 0, 0.5, 0.25], ["Bi", "4c", 0, 0.5, 0], ["Bi", "4e", 0, 0, 0.3466]], "relaxed_in": "r²SCAN+rVV10", "starting_structure": "a calculated one from the Alexandria database"}, "ground_state": {"method": "r²SCAN+rVV10", "program": "dft", "energy_above_hull_meV_per_atom": 85, "magnetic_order": "none"}, "notes_on_the_results": {"notes": ["The parameters are for atoms at rest. Velocities are for the γ ray of 77.3 keV. The splitting has the sign of eQVzz, for the ground level's tabulated quadrupole moment Q of +547 mb (Stone, IAEA, INDC(NDS)-0833, 2021).", "At Au the isomer shift comes out as +2.15 mm/s.", "By Löwdin's projections in the DFT code, Au's d orbitals hold 9.69 electrons, and dxy + dx²−y² − (dxz + dyz)/2 − dz² is +0.04, with z along the axis of Vzz. These counts move charge from anions to cations, so they compare only between sites with like neighbours, and to about 0.03 electron. A positive imbalance makes Vzz more positive, but uneven p orbitals, which aren't counted, often outweigh it.", "The isomer shift is against a source in Pt, from the density at the nucleus by a straight line that is fitted to the measured shifts of 12 sites. It misses those by nearly a fifth of their range, so the shift isn't given as a value.", "The remaining notes are on the crystal's structure and ground state.", "Another structure of this formula, one built by analogy in space group P4/nmm, lies 22 meV per atom below the crystal."]}, "run_times": {"this_property": ["r²SCAN+rVV10 single point with electric field gradients (8 atoms, 1,944 k-points): 1.7 min on 4 vCPUs (Intel Xeon).", "r²SCAN+rVV10 single point with electric field gradients on a coarser k-mesh as a check (8 atoms, 1,125 k-points): 71 s on 4 vCPUs (Intel Xeon).", "r²SCAN+rVV10 single point (8 atoms, 512 k-points): 53 s on 4 vCPUs (Intel Xeon).", "Together these used 15 vCPU-minutes."]}}